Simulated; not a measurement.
{"formula": "MoO3", "space_group": "Cmcm", "property": "effective masses", "method": {"name": "r²SCAN+rVV10 without spin–orbit coupling or phonons, as the bare bands' conductivity masses, averaged over each edge's carriers at 300 K", "program": "The DFT code and BoltzTraP2 26.3.1"}, "notes": ["The layers lie in the ac plane.", "A carrier's mass is the harmonic mean over directions.", "The distance to the next band is the least at one k-point, among the states within 0.1 eV of the edge.", "Values are capped at 50 mₑ. A heavier mass is only rough, and the interpolation's noise can make it far too light.", "Coordinates of k are in the reciprocal axes of the conventional cell."], "caution": "Some of these results are doubtful; see the notes after them.", "values": {"electron_mass_mₑ": 0.28, "electron_masses_by_direction_mₑ": {"along a": 0.17, "along c": 0.21, "along b": "over 50"}, "electron_mass_within_layers_mₑ": 0.19, "electron_density_of_states_mass_mₑ": 0.96, "effective_density_of_conduction_states_at_300_K_per_cm3": 2.3e+19, "conduction_bottom_at": "zone-boundary point k = (0, 1, 0)", "distance_to_the_next_conduction_band_eV": 0.12, "hole_mass_mₑ": 1.7, "hole_masses_by_direction_mₑ": {"along a": 1.1, "along c": 1.1, "along b": "over 50"}, "hole_mass_within_layers_mₑ": 1.1, "hole_density_of_states_mass_mₑ": 5.8, "effective_density_of_valence_states_at_300_K_per_cm3": 3.5e+20, "valence_top_at": "zone-boundary point k = (0.5, 0.5, 0.5)", "distance_to_the_next_valence_band_eV": 0.0}, "structure": {"cell": {"a": 3.744, "b": 14.083, "c": 3.725}, "sites": [["Mo", "4c", 0, 0.1058, 0.25], ["O", "4c", 0, 0.2239, 0.25], ["O", "4c", 0, 0.5847, 0.25], ["O", "4c", 0, 0.931, 0.25]], "relaxed_in": "r²SCAN+rVV10", "starting_structure": "a calculated one from the Materials Project"}, "ground_state": {"method": "r²SCAN+rVV10", "program": "dft", "energy_above_hull_meV_per_atom": 47, "magnetic_order": "none"}, "notes_on_the_results": {"notes": ["Electrons, whose edge lies at the zone-boundary point k = (0, 1, 0): 0.17 mₑ along a, 0.21 along c and 310 along b, with a harmonic mean of 0.28. Within the layers the mass runs from 0.17 mₑ along a to 0.21 along c, with a harmonic mean of 0.19. Their density-of-states mass, with all bands and valleys, is 0.96 mₑ. At the edge's own wavevector, the next band lies 0.16 eV higher. Among the states within 0.1 eV of the edge, that vertical distance falls to about 0.12 eV.", "Holes, whose edge lies at the zone-boundary point k = (0.5, 0.5, 0.5): 1.14 mₑ along a, 1.15 along c and 2500 along b, with a harmonic mean of 1.71. Within the layers the mass runs from 1.14 mₑ along a to 1.15 along c, with a harmonic mean of 1.14. Their density-of-states mass, with all bands and valleys, is 5.75 mₑ. Two bands meet at the edge.", "The gap of these bands, 0.34 eV, is well under HSE06's with spin–orbit coupling, 1.10, so a light band's mass is probably too light.", "The remaining notes are on the crystal's structure and ground state.", "The crystal lies 47 meV per atom above another structure of this formula, in space group P2_1/c.", "In r²SCAN+rVV10, a gap as narrow as this crystal's is often half the real one, or less."], "on_the_method": {"known_error": "These bands' gap is far from HSE06's, which our tests don't cover, and a light band's mass can then be off by a factor of two or more."}}, "run_times": {"this_property": ["r²SCAN+rVV10 single point with band energies, 3 runs (8 atoms, 280 k-points): from 7 s (bands at 76 k-points) to 8 s (bands at 1 k-point) on 4 vCPUs (AMD EPYC), summing to 23 s.", "r²SCAN+rVV10 single point with band energies, 4 runs (8 atoms, 280 k-points): from 5 s (bands at 194 k-points) to 7 s (bands at 320 k-points) on 16 vCPUs (AMD EPYC), summing to 23 s.", "BoltzTraP2, band interpolation and Boltzmann transport (8 atoms, 4 bands, 586 irreducible k-points): 39 s on 4 vCPUs (AMD EPYC).", "Together these used 10 vCPU-minutes."]}}